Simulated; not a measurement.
{"formula": "Sr2NiTeO6", "space_group": "C2/m", "property": "vacancy", "of": {"defect": "Sr vacancy", "charge": 0}, "method": {"name": "r²SCAN+U (U = 2.4 eV on Ni) supercell, relaxed in a fixed cell", "program": "dft", "known_error": ""}, "notes": ["It is in an antiferromagnetic supercell of 80 atoms that repeats every 11.2 Å.", "In the compound the chemical potential of Sr is at most its element's, and wherever it is lower, the vacancy costs less by as much.", "Only the neutral defect was calculated, though in a crystal with a gap a charged one may cost less.", "The values leave out spin–orbit coupling.", "The remaining notes are on the crystal's structure and ground state.", "In our tests on oxides of divalent Mn or Ni, the gap in r²SCAN with a U was mostly too narrow, by up to 1.8 eV.", "r²SCAN+U can choose the wrong magnetic order, or give one to a crystal that really has none."], "caution": "Some of these results are doubtful; see the notes after them.", "values": {"formation_energy_with_its_atom_put_in_its_element_eV": 10.22, "element_as": "fcc Sr (space group Fm-3m, ferromagnetic in r²SCAN, unlike the real metal; the moments lower that metal by about 8 meV per Sr atom)", "change_of_net_moment_muB": null}, "structure": {"cell": {"a": 9.681, "b": 5.584, "c": 5.649, "beta": 125.54}, "sites": [["Sr", "4i", 0.2503, 0, 0.7475], ["Ni", "2a", 0, 0, 0], ["Te", "2d", 0, 0.5, 0.5], ["O", "4i", 0.2595, 0, 0.2026], ["O", "8j", 0.0302, 0.2581, 0.2915]], "relaxed_in": "r²SCAN+U (U = 2.4 eV on Ni)", "starting_structure": "a calculated one from the Materials Project"}, "ground_state": {"method": "r²SCAN+U", "program": "dft", "energy_above_hull_meV_per_atom": 0, "magnetic_order": "antiferromagnetic"}, "notes_on_the_results": {"notes": ["Relaxing moves the nearest atoms: 11 O by 0.03 to 0.22 Å outwards.", "It has a net moment of 1.60 μB. This cell's electrons don't divide between the spins in whole numbers, as a lone defect's would, so its moment is unsure. The crystal's gap in r²SCAN+U is 2.96 eV, and the vacancy leaves 2.0 holes in the valence band or near it. Electrons or holes crowd the band of so small a cell, and an estimate of that, 0.04 eV, has been taken off the energy.", "If Sr's charge in the crystal is +2, as was assumed, its vacancy leaves two holes. A U can hold them on single atoms, so relaxations were started with them on chosen atoms, and with none chosen. In the lowest, no single atom with a U takes up much of them. Every start ended in that state. No start put a lone hole on a single anion. Other placements may be lower.", "The vacancy is set against the supercell relaxed without it, which lies 0.02 eV under the undistorted crystal. A learned potential (PET-OMat) gave DFT its first guess. It finds the crystal itself ready to distort, as DFT does, so it didn't look for other minima, and one may be lower. Two further starting structures for DFT had a new bond between two of the vacancy's anions. Those gave no clearly lower form. Also relaxed: the same site from a starting structure with bonded anions, 0.92 eV higher (its largest move is O's 1.38 Å and its shortest new contact is O–O at 1.56 Å)."]}, "run_times": {"this_property": ["The learned potential PET-OMat, relaxations of a supercell with a vacancy (79 atoms, 1 defect position): 60 s on 16 vCPUs (AMD EPYC).", "r²SCAN+U relaxation in a fixed cell, 10 runs (9 k-points, spin-polarised): from 1.8 min (80 atoms, 5 steps) to 4.7 min (79 atoms, 11 steps) on 16 vCPUs (Intel Xeon), summing to 37 min.", "r²SCAN+U single point, 4 runs (spin-polarised): from 8 s (20 atoms, 36 k-points) to 2.8 min (79 atoms, 16 k-points) on 16 vCPUs (Intel Xeon), summing to 5.2 min.", "Together these used 12 vCPU-hours.", "Its runs, timed or not, include those on the perfect crystal, but not any shared ones behind its element's energy."]}}